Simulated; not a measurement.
{"formula": "InSe3", "space_group": "P1", "property": "Bader charges", "method": {"name": "r²SCAN+rVV10, with Bader's analysis of the density", "program": "our DFT code", "known_error": "In our tests on over 100 crystals, our DFT code's and VASP's mean charges of an element differed by 0.01 e in the median, and by about 0.3 e at most, in perchlorates, where our DFT code's match a calculation with all the electrons."}, "notes": ["Sites are numbered by element in the order of the structure's list, and are given only where an element's atoms differ by 0.05 e or more.", "A Bader charge is not an oxidation state: in a salt it's usually smaller, and in an alloy it also counts how the atoms share the space.", "Our own script averages the atoms' charges, and gives any maximum of the density on a bond between two like atoms of a non-metal or metalloid to those atoms."], "caution": "The crystal's structure or ground state is in some doubt; see the notes after the results.", "values": {"mean_charges_e": {"In": 1.12, "Se": -0.37}, "charges_of_unlike_sites_e": {"Se1": 0.0, "Se2": -0.35, "Se3": -0.46, "Se4": -0.39, "Se5": -0.3, "Se6": -0.73}, "mean_basin_volumes_Å3": {"In": 19.2, "Se": 31.2}}, "structure": {"cell": {"a": 3.958, "b": 7.091, "c": 8.586, "alpha": 71.81, "beta": 88.46, "gamma": 80.68}, "sites": [["In", "1a", 0, 0, 0], ["In", "1a", 0.4626, 0.276, 0.6024], ["Se", "1a", 0.033, 0.3248, 0.2339], ["Se", "1a", 0.3261, 0.5425, 0.3147], ["Se", "1a", 0.4531, 0.0375, 0.2218], ["Se", "1a", 0.5684, 0.7863, 0.912], ["Se", "1a", 0.5727, 0.9018, 0.621], ["Se", "1a", 0.9267, 0.3548, 0.7749]], "relaxed_in": "r²SCAN+rVV10", "starting_structure": "a calculated one from the Alexandria database"}, "ground_state": {"method": "r²SCAN+rVV10", "program": "our DFT code", "energy_above_hull_meV_per_atom": 84, "magnetic_order": "none"}, "notes_on_the_results": {"notes": ["The remaining notes are on the crystal's structure and ground state.", "Another structure of this formula, one from Alexandria in space group P1 too but with its atoms arranged differently, lies 22 meV per atom below the crystal.", "In r²SCAN+rVV10, a gap as narrow as this crystal's is often half the real one, or less."]}, "run_times": {"this_property": ["Our DFT code, r²SCAN+rVV10 single point with Bader charges (8 atoms, 192 k-points): 20 s on 16 vCPUs (AMD EPYC)."]}}